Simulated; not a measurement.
{"formula": "Rb2PtI2Br4", "space_group": "I4/mmm", "property": "refractive index and optical absorption", "method": {"name": "r²SCAN+rVV10 by independent particles, moved to HSE06's gap, without excitons, local fields, phonons or spin–orbit coupling", "program": "dft", "known_error": "In our tests on 54 crystals with direct gaps over 1.2 eV, it missed the refractive index measured below the gap by 3% on average, while Abbe numbers were about a quarter too high, and absorption near the edge was often only half the measured."}, "notes": ["If p, d or f levels of Pt and I form a band edge, spin–orbit coupling mixes them, which can brighten a weak or forbidden transition, though not one that parity forbids.", "The onsets share the error of HSE06's gap. In our tests on nine compounds of Pd, Pt or Ir without moments, none an oxide, fluoride or chloride, HSE06 missed the measured gap by 0.3 eV on average, either way.", "Coordinates of k are in the reciprocal axes of the conventional cell.", "The remaining notes are on the crystal's structure and ground state.", "With spin–orbit coupling a gap in r²SCAN+rVV10 is usually too narrow, so it needn't be nearer the real one than the gap without."], "caution": "Some of these results are doubtful; see the notes after them.", "structure": {"cell": {"a": 7.596, "c": 10.505}, "sites": [["Rb", "4d", 0, 0.5, 0.25], ["Pt", "2a", 0, 0, 0], ["I", "4e", 0, 0, 0.2546], ["Br", "8h", 0.2317, 0.2317, 0]], "relaxed_in": "r²SCAN+rVV10", "starting_structure": "a calculated one, made by putting other elements into a structure from the Materials Project or the Crystallography Open Database and relaxing it with the learned potential PET-OMat"}, "values": {"refractive_index_at_long_wavelengths": 2.23, "electronic_permittivity": 4.98, "refractive_index_at_589_nm": 2.68, "refractive_index_at_589_nm_by_polarisation": {"across c": 2.5, "along c": 3.02}, "birefringence_at_long_wavelengths": 0.206, "birefringence_at_589_nm": 0.522, "abbe_number": null, "onset_of_direct_absorption_at_1_per_μm_eV": 2.13, "onset_above_band_gap_eV": 0.74, "onset_of_direct_absorption_at_10_per_μm_eV": 2.47, "direct_absorption_at_589_nm_per_μm": 0.54, "efficiency_of_an_ideal_solar_cell_0.5_μm_thick_by_direct_absorption_percent": 12.0}, "ground_state": {"method": "r²SCAN+rVV10", "program": "dft", "energy_above_hull_meV_per_atom": 9, "magnetic_order": "none"}, "notes_on_the_results": {"notes": ["Every transition is moved up by 0.68 eV, which makes the least direct gap 1.54 eV, as in HSE06. The band gap in HSE06 is 1.39 eV, and without phonons nothing is absorbed between the two.", "The transition across r²SCAN+rVV10's least direct gap, at the zone-boundary point k = (0.5, 0.5, 0), is forbidden or nearly so: its Kane energy 2|p|²/m is under 0.01 eV. The first transition at that point whose mean Kane energy is 1 eV or more lies 0.69 eV higher.", "Direct absorption that is under 1 per μm, but can still matter in a thick piece, begins at the least direct gap of 1.54 eV.", "The polarisations' onsets lie close together: their spread, from where one reaches 1 per μm to where all do, is 0.01 eV.", "Up to 9 eV, the mean ε₂, smoothed by 0.1 eV, has peaks of 6.1 at 2.9 eV and 3.7 at 5.2 eV.", "Light of 589 nm lies above the direct gap, so the index there is the real part of a complex one, which we haven't tested and which can change fast with the wavelength. The mean index rises by 0.4650 from 656 to 486 nm, for an Abbe number of 3.6, which doesn't count, since the crystal absorbs at or near those wavelengths.", "Sunlight (AM1.5G) offers 33.2 mA/cm² above the band gap of 1.39 eV, of which a film 500 nm thick on a mirror, with no reflection at its front, absorbs 12.2 by direct transitions. With only the radiative loss of a perfect absorber with that gap, a film's efficiency would be 12.0%.", "Spin–orbit coupling, which is left out, narrows the band gap by 0.18 eV, but hardly changes the least direct one.", "The remaining notes are on the crystal's structure and ground state.", "The crystal's relaxation moved far from the starting structure.", "In our tests on compounds of Rh, Ir, Pd, Pt or Au with oxygen or a halogen, so narrow a gap in r²SCAN+rVV10 was typically 45 to 65% narrower than HSE06's, which may itself be too wide."]}, "run_times": {"this_property": ["HSE06 single point with band energies (9 atoms, 75 k-points, bands at 4 k-points): 30 s on 16 vCPUs (Intel Xeon).", "r²SCAN+rVV10 single point with independent-particle optics (9 atoms, 5×5×5 k-mesh, 107 bands, k·p interpolation between the k-points): 32 s on 4 vCPUs (AMD EPYC).", "r²SCAN+rVV10 single point with independent-particle optics (9 atoms, 5×5×5 k-mesh, 1 k-point for the optics, 21 empty bands): 17 s on 4 vCPUs (AMD EPYC).", "Together these used 11 vCPU-minutes."]}}